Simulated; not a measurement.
{"formula": "SrFe2O(BO3)2", "space_group": "R32", "property": "refractive index and optical absorption", "method": {"name": "r²SCAN+U by independent particles, moved to HSE06's gap, without excitons, local fields, phonons or spin–orbit coupling", "program": "dft", "known_error": "We have no test on magnets, and in our tests on 54 other crystals with direct gaps over 1.2 eV, it missed the refractive index measured below the gap by 3% on average."}, "notes": ["In a magnet one shift for all transitions is crude, and those within an ion's own shell, which colour many such crystals, are missing. Its magnetic order, with its orbitals, has less symmetry than the given structure, and so adds to any difference between polarisations. Domains, or warmth, would average that part out.", "The onsets share the error of HSE06's gap. In our tests on 44 magnetic insulators of 3d metals, HSE06 missed the measured gap, mostly an edge of absorption, by 0.7 eV on average, and was usually too wide.", "The remaining notes are on the crystal's structure and ground state.", "In our tests on oxides, the gap in r²SCAN with a U missed measured ones by 0.5 eV on average, and was about as often too wide as too narrow.", "r²SCAN+U can choose the wrong magnetic order, or give one to a crystal that really has none."], "caution": "Some of these results are doubtful; see the notes after them.", "values": {"refractive_index_at_long_wavelengths": 1.68, "electronic_permittivity": 2.81, "refractive_index_at_589_nm": 1.71, "refractive_index_at_589_nm_by_polarisation": {"across c": 1.68, "along c": 1.77}, "birefringence_at_long_wavelengths": 0.08, "birefringence_at_589_nm": 0.097, "abbe_number": 27, "onset_of_direct_absorption_at_1_per_μm_eV": 4.57, "onset_above_band_gap_eV": 0.01, "onset_of_direct_absorption_at_10_per_μm_eV": 4.72, "direct_absorption_at_589_nm_per_μm": 0, "efficiency_of_an_ideal_solar_cell_0.5_μm_thick_by_direct_absorption_percent": 0.0}, "structure": {"cell": {"a": 5.028, "c": 24.967}, "sites": [["Sr", "3a", 0, 0, 0], ["Fe", "6c", 0, 0, 0.4289], ["B", "6c", 0, 0, 0.2678], ["O", "3b", 0, 0, 0.5], ["O", "18f", 0.036, 0.7468, 0.2696]], "relaxed_in": "r²SCAN+U (U = 2.5 eV on Fe)", "starting_structure": "a calculated one from the Alexandria database"}, "ground_state": {"method": "r²SCAN+U", "program": "dft", "energy_above_hull_meV_per_atom": 67, "magnetic_order": "antiferromagnetic"}, "notes_on_the_results": {"notes": ["Every transition is moved up by 1.17 eV, which makes the least direct gap 4.57 eV, as in HSE06. That is also its band gap, to within 0.02 eV.", "The transition across r²SCAN+U's least direct gap is weak: its Kane energy 2|p|²/m is 0.06 eV, as a mean over polarisations (0.05 across c and 0.07 along c). That is summed over the 2 transitions within about 0.03 eV of the lowest. No transition at that point up to 3.0 eV higher has a mean Kane energy of 1 eV.", "The polarisations' onsets lie close together: their spread, from where one reaches 1 per μm to where all do, is 0.05 eV.", "Up to 12 eV, the mean ε₂, smoothed by 0.1 eV, has peaks of 2.9 at 5.5 eV, 3.7 at 6.0 eV and 2.5 at 10.4 eV.", "The order of its spins splits polarisations that the given structure makes alike, so the spread of the onsets is unsure, and the birefringence may owe something to that order.", "The remaining notes are on the crystal's structure and ground state.", "In its magnetic order, a distortion shifts atoms by up to 0.01 Å, which is averaged out in the structure that is given."]}, "run_times": {"this_property": ["HSE06 single point with band energies (24 atoms, 16 k-points, bands at 4 k-points, spin-polarised): 86 s on 16 vCPUs (AMD EPYC).", "r²SCAN+U single point with independent-particle optics (24 atoms, 120 k-points, 60-point k-mesh for the optics, 196 bands, k·p interpolation between the k-points, spin-polarised): 2.0 min on 16 vCPUs (AMD EPYC).", "r²SCAN+U single point with independent-particle optics (24 atoms, 120 k-points, 1 k-point for the optics, 69 empty bands, spin-polarised): 51 s on 16 vCPUs (AMD EPYC).", "Together these used 69 vCPU-minutes."]}}